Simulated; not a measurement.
{"formula": "TmRh3B", "space_group": "Pm-3m", "property": "shifts of the vibrations at Γ with pressure", "method": {"name": "harmonic modes at Γ, from force constants by displacements in r²SCAN, in cells with 2% less and more volume, with the shape and atoms relaxed, in the same magnetic order", "program": "Our DFT code, with our own scripts for the modes and their slopes", "known_error": "In our only test on a metal, Sb, the slope was nearly twice the measured one, while in 14 insulators without moments, half of 62 measured slopes, all under 10 cm⁻¹ per GPa, were met within 0.4."}, "notes": ["A Grüneisen parameter is −d ln ν/d ln V, and a slope is that times the frequency over the bulk modulus, both at zero pressure and 0 K.", "In our tests, two codes' Grüneisen parameters differed by up to 0.15 for lines above 170 cm⁻¹, and mostly by up to 0.4 for those from 90 to 150, and none under 90 was compared. For a line near 90 cm⁻¹ that pressure softens fast, they were −5.9 and −4.4.", "In our tests on 20 non-magnetic metals in r²SCAN, 1.5 times the k-points along each axis changed the highest line's Grüneisen parameter by 3% or less in 18, and by 10 and 14% in the other two.", "The k-points can move a metal's low modes far: in our tests a denser mesh raised one by half in one metal, and made a large imaginary one real in another.", "Our tests of these vibrations against measurement had no crystal with a partly filled 4f shell in the core.", "The remaining notes are on the crystal's structure and ground state.", "Tm is calculated as trivalent, with its 4f electrons held in the core, so their moment and levels are left out. Its PAW file is pslibrary's, regenerated with an added f projector that was set by agreement with VASP."], "caution": "Some of these results are doubtful; see the notes after them.", "structure": {"cell": {"a": 4.145}, "sites": [["Tm", "1a", 0, 0, 0], ["Rh", "3c", 0, 0.5, 0.5], ["B", "1b", 0.5, 0.5, 0.5]], "relaxed_in": "r²SCAN", "starting_structure": "a measured one from the Crystallography Open Database"}, "values": {"highest_mode_slope_cm-1_per_GPa": 5.9, "highest_mode_gruneisen_parameter": 2.23, "least_gruneisen_parameter_of_modes_from_50_cm-1": 1.5, "modes": [{"frequency_cm-1": 111, "symmetry": "T1u", "allowed_in": "infrared", "gruneisen_parameter": 1.5, "slope_cm-1_per_GPa": 0.8, "kinetic_energy_and_motion": "Rh 56%, Tm 35%"}, {"frequency_cm-1": 147, "symmetry": "T1u", "allowed_in": "infrared", "gruneisen_parameter": 2.4, "slope_cm-1_per_GPa": 1.7, "kinetic_energy_and_motion": "Rh 66%, Tm 31%"}, {"frequency_cm-1": 148, "symmetry": "T2u", "allowed_in": "neither Raman nor infrared", "gruneisen_parameter": 1.7, "slope_cm-1_per_GPa": 1.2, "kinetic_energy_and_motion": "Rh 100%"}, {"frequency_cm-1": 533, "symmetry": "T1u", "allowed_in": "infrared", "gruneisen_parameter": 2.23, "slope_cm-1_per_GPa": 5.9, "kinetic_energy_and_motion": "B 85%; stretches Rh–B"}], "bulk_modulus_GPa": 203}, "ground_state": {"method": "r²SCAN", "program": "our DFT code", "energy_above_hull_meV_per_atom": 0, "magnetic_order_without_4f_moments": "ferromagnetic", "kind_of_order_is_decided_in_this_method": false}, "notes_on_the_results": {"notes": ["If it's really a metal, free electrons largely hide the infrared lines.", "A separate calculation of its harmonic spectrum, by frozen waves, found no imaginary mode at its own wavevectors.", "The remaining notes are on the crystal's structure and ground state.", "The magnetic order is undecided, since the lowest states are too close to rank with confidence. DFT often gives a metal weak moments, outside its 4f shells, that the real one lacks, so this one's may not be real. In the real crystal, ordered 4f spins can induce such weak moments, and set their order."]}, "run_times": {"this_property": ["Our DFT code, r²SCAN relaxation in a fixed cell, 3 runs (5 atoms, 1,372 k-points, spin-polarised, 1 step): 7 to 10 s each on 16 vCPUs (AMD EPYC), summing to 24 s.", "Our DFT code, r²SCAN finite-difference Γ-point phonons with their ground state, 3 runs (5 atoms, 1,372 k-points, spin-polarised): 41 to 86 s each on 16 vCPUs, summing to 3.3 min.", "Together these used 59 vCPU-minutes."]}}